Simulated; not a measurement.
{"formula": "Si", "space_group": "P6_3/mmc", "property": "elastic stiffness", "method": {"name": "r²SCAN, from the stresses under strains of about 1% with the atoms relaxed, at 0 K", "program": "dft", "known_error": "In our tests of r²SCAN on semiconductors and insulators without moments, the bulk modulus was typically 6% from the measured one (167 crystals), and the shear modulus 4%, mostly too high (57)."}, "notes": ["The constants are the independent ones, in Voigt's notation, with x along a and y in the plane of a and b.", "The first three moduli are a polycrystal's, as Hill's means of Reuss's and Voigt's bounds, and they give the sound speeds and the Debye temperature. The hydrostatic bulk modulus is a single crystal's, in the limit of zero pressure. The minimum conductivity is Cahill's estimate of what vibrations alone would carry in the same solid fully disordered, at high temperature, and isn't the crystal's.", "An elastically stable crystal can still have unstable vibrations.", "The remaining notes are on the crystal's structure and ground state.", "A crystal with this formula and space group has been made, but this one began from another, predicted structure, and needn't have the same arrangement of atoms.", "The gap in r²SCAN is typically 20 to 30% too narrow, by our tests."], "caution": "The crystal's structure or ground state is in some doubt; see the notes after the results.", "values": {"bulk_modulus_GPa": 82.3, "shear_modulus_GPa": 49.9, "young_modulus_GPa": 125, "poisson_ratio": 0.25, "elastically_stable": true, "elastic_constants_GPa": {"C11": 148, "C12": 49.0, "C13": 49.4, "C33": 149, "C44": 50.4}, "density_g_per_cm3": 2.0, "hydrostatic_bulk_modulus_GPa": 82.3, "bulk_modulus_bounds_GPa": [82.3, 82.3], "shear_modulus_bounds_GPa": [49.9, 49.9], "universal_anisotropy_index": 0.0, "bulk_over_shear_modulus": 1.65, "young_moduli_along_x_y_z_GPa": [123, 123, 125], "linear_compressibilities_along_x_y_z_per_TPa": [4.08, 4.08, 3.99], "longitudinal_sound_speed_km_per_s": 8.62, "transverse_sound_speed_km_per_s": 4.99, "mean_sound_speed_km_per_s": 5.54, "debye_temperature_K": 577, "minimum_lattice_thermal_conductivity_W_per_m_K": 1.3}, "measured": ["Measured on Si (diamond, Fd-3m): Debye temperature 650 K.", "Measured on Si (phase not stated): Debye temperature 645 K (listed as high-temperature value).", "Measured on Si (diamond, Fd-3m): Debye temperature 647 K (0 K).", "Measured on Si (Fd-3m): Poisson's ratio 0.279.", "Measured on Si (Fd-3m): Poisson's ratio 0.27 (single crystal, in (100) plane).", "Measured on Si (amorphous): Poisson's ratio 0.22 (298 K).", "Measured on Si (Fd-3m): Young's modulus 170 GPa (single crystal, LSI chip).", "Measured on Si (Fd-3m): Young's modulus 160 GPa (300 K, nominal value).", "Measured on Si (Fd-3m): Young's modulus 161 GPa (polycrystal, approximate value).", "Measured on Si (cubic diamond, Fd-3m): bulk modulus 98 GPa (298 K).", "Measured on Si (Fd-3m): bulk modulus 98 GPa (isothermal).", "Measured on Si (Fd-3m): bulk modulus 97.8 GPa.", "Measured on Si (cubic, Fd-3m): density 2.328 g/cm³ (300 K).", "Measured on Si (Fd-3m): density 2329 kg/m³ (293 K).", "Measured on Si (α): density 2.33 g/cm³ (298 K).", "Measured on Si (Fd-3m): longitudinal speed of sound 9 km/s (293 K).", "Measured on Si (Fd-3m): longitudinal speed of sound 9.101 km/s.", "Measured on Si (cubic, Fd-3m): longitudinal speed of sound 9 km/s.", "Measured on Si (phase not stated): shear modulus 66.5 GPa (isotropic average).", "Measured on Si (diamond, Fd-3m): shear modulus 67 GPa (298 K, in the (111) plane).", "Measured on Si (Fd-3m): shear modulus 64.1 GPa.", "Measured on Si (Fd-3m): transverse speed of sound 5.34 km/s.", "Measured on Si (Fd-3m): transverse speed of sound 5.32 km/s (298 K, quasi-isotropic).", "Measured on Si (Fd-3m): transverse speed of sound 5.84 km/s (approximate)."], "structure": {"cell": {"a": 10.374, "c": 16.983}, "sites": [["Si", "4e", 0, 0, 0.1817], ["Si", "4f", "1/3", "2/3", 0.1804], ["Si", "6h", 0.5348, 0.0696, 0.25], ["Si", "6h", 0.7977, 0.5954, 0.25], ["Si", "12k", 0.1235, 0.247, 0.6386], ["Si", "12k", 0.4579, 0.9158, 0.1353], ["Si", "24l", 0.0499, 0.3306, 0.0645]], "relaxed_in": "r²SCAN", "starting_structure": "a calculated one from the Alexandria database"}, "ground_state": {"method": "r²SCAN", "program": "dft", "energy_above_hull_meV_per_atom": 85, "magnetic_order": "none"}, "notes_on_the_results": {"notes": ["The remaining notes are on the crystal's structure and ground state.", "Another structure of this formula, a measured one (COD 4104917) in space group Fd-3m, lies 85 meV per atom below the crystal."]}, "run_times": {"this_property": ["r²SCAN relaxation in a fixed cell for the elastic constants, 5 runs (68 atoms, 18 k-points): from 16 s (1 step) to 36 s (3 steps) on 16 vCPUs (AMD EPYC), summing to 2.4 min."]}}